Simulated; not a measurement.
{"material": "amorphous SiO₂/largely crystalline HfO₂ with an oxide layer of 50% Gd and 50% Ta", "family": "dipole layers between amorphous silica and largely crystalline hafnia", "design": {"dopant": "Gd", "codopant": "Ta", "share": 50}, "added_cations_1e14_per_cm2": {"Gd": 3.63, "Ta": 3.63}, "method": "Learned potentials made this structure. NEP89 quenched the two films, and PET-MAD relaxed them, and then, with every mass set to 25 u, melted the middle of the stack at 5000 K, held it at 3200 K for 4.5 ps, cooled it to 1400 K in 9 ps and then to 100 K, and relaxed it. r²SCAN in VASP at 420 eV (PAW, Γ point, dipole correction) then relaxed it for up to 12 steps, towards 0.12 eV/Å. Atoms tagged 0 stayed where the potentials put them, and those tagged 2 moved as one body. A threshold shift is the vacuum step of a blank, which is the same stack with a layer of HfO₂, less this stack's. The learned potential is poor for open 4f shells, so it melted Y in place of Gd, and only the DFT relaxation tells the two apart. There Gd is trivalent, with its 4f electrons held in the core, so their levels are left out of the gap. Our DFT code has no PAW file of Eu, Gd or Yb with 4f in the core, so VASP calculated these cells. The undoped ones are our DFT code's.", "check_against_measurements": "This method missed its check: for six elements, differences between mean shifts were 0.32 V off, where 0.25 was allowed and predicting no change gives 0.44. That supports a large change's direction, and not its size. The other quantities are unchecked. Measured with Gd alone, in other stacks: about −0.35 V from a cap of unknown dose, though +0.11 V without the gate's silicon overlayer (Caraveo-Frescas et al., Applied Physics Letters, 2012).", "limits": "There is no silicon channel, gate metal or fixed charge, and the layer was put at the interface by hand. The potentials have no explicit long-range electrostatics. PET-MAD's energies favour large dipoles more than r²SCAN's do, so it probably exaggerates differences between layers. The slab's free faces can set its gap. The melt's height is fixed by an assumed volume for each oxide, which the added thickness mostly repeats.", "note": "This is one small glass. Its step scatters from glass to glass by 0.6 to 1.2 V, depending on the layer, so only the mean of many is a prediction. A state's shares are of its weight inside VASP's PAW spheres, and another division would give other shares.", "zero_of_the_shifts": "The blank only adds HfO₂ to HfO₂, which should shift nothing, yet its vacuum step lies 0.26 ± 0.05 V from that of the stack with no layer, for an unknown cause. So the zero of these shifts is unsure by about that much, and those from the blank were mostly more negative than the measured ones. This layer's mean shift is negative from the blank and positive from the stack with no layer, so the calculation doesn't show which way it moves a threshold.", "threshold_shift_of_all_cells_V": {"mean": -0.164, "standard_error": 0.07, "cells": 128, "mean_from_the_stack_with_no_layer": 0.1}, "r2SCAN": {"vacuum_step_hafnia_less_silica_eV": -0.653, "slab_gap_eV": 4.029, "highest_filled_state_shares": {"O": 0.92, "Si": 0.0, "Hf": 0.05, "Gd": 0.03, "Ta": 0.0}, "lowest_empty_state_shares": {"O": 0.2, "Si": 0.0, "Hf": 0.79, "Gd": 0.01, "Ta": 0.01}, "threshold_shift_V": -1.274, "largest_force_left_eV_per_angstrom": 0.244, "dopants": {"Gd": {"effective_coordination_number": 5.4, "oxygen_bond_angstrom": 2.316, "share_of_its_oxygens_on_Si": 0.1, "share_of_its_oxygens_on_Hf": 0.6}, "Ta": {"effective_coordination_number": 4.59, "oxygen_bond_angstrom": 1.927, "share_of_its_oxygens_on_Si": 0.26, "share_of_its_oxygens_on_Hf": 0.37}}, "Si_O_Si_bridges": 45, "oxygens_on_one_Si": 6, "O_O_bonds": 0}, "structure_from_the_learned_potentials": {"cell_angstrom": [10.5, 10.5, 29.0], "elements": "O O O O Si O O Si Si Si O O Si O O O O Si Si O O O O O Si Si O Si O O O O O Si Si Si O Si Si Si Si O O O O O O Si O O O O O O O O O O Si Si Si O O Si O O Si O O O Si O O O O O Hf O O Hf O O O O Hf O O O O O O O Hf O Hf O Hf O O Hf O O Hf Hf Hf Hf O Hf Hf O O Hf O O Hf O O O O O O Hf Hf O Hf O O O O O Hf Hf Hf O O Hf O Hf O O Hf O O O Gd Ta Ta Gd O O O Ta O Gd O O Gd O O O O O Ta O O O O O", "tags": "101101000001100010010001011001010111111110001101100101011110111010010001211112222122122111112211122211121112211212122121211121121212222212211222111111111111111111111111", "positions_angstrom": [[2.12, 5.862, 10.214], [8.428, 9.501, 7.147], [1.244, 2.488, 9.363], [0.37, 6.227, 12.697], [6.46, 1.243, 5.67], [6.7, 6.929, 11.285], [7.334, 5.438, 5.387], [0.918, 10.482, 6.184], [5.293, 10.36, 7.915], [8.407, 6.592, 5.846], [3.147, 2.494, 5.753], [8.876, 4.817, 12.285], [7.616, 8.272, 11.061], [2.041, 4.934, 5.724], [6.105, 4.55, 7.637], [6.341, 0.931, 7.263], [5.213, 10.348, 9.513], [0.314, 2.493, 7.997], [7.405, 8.448, 7.842], [2.008, 10.047, 9.824], [0.814, 1.424, 6.907], [8.409, 8.034, 5.015], [5.873, 8.886, 7.454], [4.667, 5.409, 9.643], [0.693, 5.272, 6.591], [5.372, 10.332, 11.136], [5.592, 1.368, 11.583], [3.574, 0.929, 5.798], [9.287, 2.164, 8.39], [5.299, 2.752, 9.392], [3.861, 0.274, 7.274], [3.953, 9.884, 11.76], [2.281, 0.068, 5.286], [0.712, 9.486, 8.993], [3.64, 6.327, 10.478], [10.264, 5.204, 11.601], [6.426, 5.17, 13.19], [0.851, 6.434, 9.37], [9.165, 1.241, 9.737], [7.505, 4.085, 12.581], [2.759, 9.148, 10.961], [7.872, 6.982, 7.338], [10.147, 10.115, 5.236], [5.003, 0.852, 5.0], [6.645, 9.471, 11.608], [0.538, 7.992, 9.557], [0.218, 3.897, 7.256], [6.374, 2.265, 10.505], [2.136, 1.881, 12.001], [9.927, 5.966, 5.82], [1.153, 6.205, 7.819], [3.538, 7.923, 10.185], [7.592, 0.254, 5.01], [1.635, 8.723, 12.066], [3.555, 4.084, 7.764], [7.586, 1.29, 10.024], [4.198, 6.17, 12.002], [6.93, 3.614, 11.156], [0.985, 2.468, 11.004], [6.264, 4.364, 6.005], [5.714, 6.507, 12.484], [9.889, 10.33, 9.399], [10.075, 5.706, 10.066], [4.898, 4.13, 8.677], [9.98, 1.773, 11.068], [6.743, 2.852, 5.556], [3.355, 4.049, 6.138], [0.784, 3.968, 11.555], [0.94, 9.397, 7.388], [4.732, 4.597, 5.45], [8.635, 9.6, 5.537], [7.69, 8.464, 9.446], [4.42, 9.535, 22.184], [4.564, 6.3, 16.11], [0.696, 2.874, 14.04], [5.985, 1.033, 19.297], [9.691, 0.26, 18.49], [7.189, 0.789, 23.944], [1.891, 9.534, 21.978], [0.649, 2.536, 23.566], [7.188, 7.792, 23.956], [0.329, 6.759, 19.772], [7.188, 4.284, 23.95], [4.745, 4.29, 23.993], [4.332, 0.624, 17.948], [4.745, 7.784, 23.995], [4.424, 2.538, 22.179], [4.821, 9.407, 19.038], [4.135, 9.438, 16.573], [6.013, 7.299, 19.375], [3.261, 4.443, 20.425], [2.808, 3.825, 15.132], [5.894, 2.536, 23.573], [9.667, 9.535, 22.187], [6.364, 6.333, 15.269], [6.023, 4.091, 19.412], [7.271, 2.539, 19.772], [4.747, 0.788, 23.995], [7.14, 6.044, 21.995], [5.892, 9.535, 23.576], [8.587, 4.327, 20.355], [3.191, 7.634, 20.424], [4.602, 7.771, 17.669], [0.643, 6.036, 23.569], [2.178, 2.616, 19.777], [2.235, 9.422, 19.706], [2.215, 0.682, 14.876], [3.306, 7.786, 22.464], [5.888, 6.037, 23.576], [0.323, 9.599, 19.525], [5.707, 7.447, 13.77], [8.553, 7.788, 22.477], [8.291, 7.956, 20.427], [7.138, 9.537, 21.991], [9.003, 6.242, 19.8], [4.422, 6.038, 22.176], [10.001, 4.29, 23.997], [8.423, 2.594, 18.195], [1.942, 7.789, 23.942], [8.367, 0.662, 20.243], [9.669, 6.04, 22.183], [2.107, 6.085, 19.502], [6.782, 9.512, 19.816], [3.05, 0.77, 20.344], [3.308, 4.287, 22.461], [1.256, 4.304, 18.727], [2.349, 0.045, 18.003], [1.895, 2.538, 21.978], [6.532, 7.793, 16.74], [1.942, 4.283, 23.935], [5.198, 5.681, 20.107], [3.31, 0.786, 22.461], [8.556, 4.288, 22.476], [10.002, 0.788, 23.996], [9.671, 2.54, 22.183], [0.647, 9.534, 23.568], [10.217, 4.46, 16.185], [8.559, 0.787, 22.473], [1.942, 0.784, 23.932], [0.417, 1.877, 19.213], [10.234, 3.226, 17.694], [1.892, 6.042, 21.982], [10.0, 7.784, 24.0], [7.144, 2.542, 21.989], [0.974, 5.084, 14.683], [2.532, 2.197, 13.959], [8.512, 8.05, 16.814], [9.545, 1.405, 14.635], [10.144, 9.934, 13.828], [8.382, 7.177, 15.165], [4.583, 2.15, 13.96], [6.165, 2.329, 15.001], [7.445, 1.016, 15.244], [1.871, 9.301, 16.242], [5.208, 1.921, 16.587], [7.694, 2.92, 13.658], [4.248, 4.116, 16.888], [10.266, 1.448, 16.715], [9.015, 8.195, 11.891], [10.045, 9.219, 16.863], [7.919, 9.549, 18.171], [4.008, 5.802, 18.489], [0.132, 8.299, 13.128], [8.81, 6.559, 17.853], [2.415, 7.811, 18.042], [6.205, 4.197, 15.675], [0.973, 7.655, 14.711], [3.438, 2.529, 18.267]]}, "structure_after_r2SCAN": {"cell_angstrom": [10.5, 10.5, 29.0], "elements": "O O O O Si O O Si Si Si O O Si O O O O Si Si O O O O O Si Si O Si O O O O O Si Si Si O Si Si Si Si O O O O O O Si O O O O O O O O O O Si Si Si O O Si O O Si O O O Si O O O O O Hf O O Hf O O O O Hf O O O O O O O Hf O Hf O Hf O O Hf O O Hf Hf Hf Hf O Hf Hf O O Hf O O Hf O O O O O O Hf Hf O Hf O O O O O Hf Hf Hf O O Hf O Hf O O Hf O O O Gd Ta Ta Gd O O O Ta O Gd O O Gd O O O O O Ta O O O O O", "tags": "101101000001100010010001011001010111111110001101100101011110111010010001211112222122122111112211122211121112211212122121211121121212222212211222111111111111111111111111", "positions_angstrom": [[2.01, 5.816, 10.193], [8.428, 9.501, 7.147], [1.208, 2.47, 9.376], [0.238, 6.244, 12.571], [6.46, 1.243, 5.67], [6.501, 6.958, 11.309], [7.334, 5.438, 5.387], [0.918, 10.482, 6.184], [5.293, 10.36, 7.915], [8.407, 6.592, 5.846], [3.147, 2.494, 5.753], [8.79, 4.745, 12.37], [7.456, 8.264, 11.062], [2.041, 4.934, 5.724], [6.105, 4.55, 7.637], [6.341, 0.931, 7.263], [5.167, 10.35, 9.509], [0.314, 2.493, 7.997], [7.405, 8.448, 7.842], [1.922, 9.992, 9.843], [0.814, 1.424, 6.907], [8.409, 8.034, 5.015], [5.873, 8.886, 7.454], [4.61, 5.43, 9.597], [0.693, 5.272, 6.591], [5.275, 10.352, 11.137], [5.531, 1.378, 11.595], [3.574, 0.929, 5.798], [9.287, 2.164, 8.39], [5.27, 2.756, 9.397], [3.861, 0.274, 7.274], [3.858, 9.9, 11.75], [2.281, 0.068, 5.286], [0.642, 9.452, 8.988], [3.532, 6.264, 10.459], [10.117, 5.166, 11.554], [6.29, 5.203, 13.214], [0.746, 6.397, 9.357], [9.096, 1.219, 9.705], [7.358, 4.088, 12.66], [2.664, 9.116, 11.004], [7.872, 6.982, 7.338], [10.147, 10.115, 5.236], [5.003, 0.852, 5.0], [6.549, 9.494, 11.617], [0.414, 7.955, 9.534], [0.218, 3.897, 7.256], [6.326, 2.27, 10.524], [1.975, 1.827, 12.011], [9.927, 5.966, 5.82], [1.153, 6.205, 7.819], [3.448, 7.877, 10.255], [7.592, 0.254, 5.01], [1.544, 8.71, 12.113], [3.555, 4.084, 7.764], [7.519, 1.297, 9.994], [4.054, 5.984, 11.965], [6.869, 3.613, 11.197], [0.876, 2.442, 11.003], [6.264, 4.364, 6.005], [5.51, 6.474, 12.486], [9.816, 10.304, 9.37], [9.944, 5.648, 10.004], [4.898, 4.13, 8.677], [9.879, 1.744, 11.046], [6.743, 2.852, 5.556], [3.355, 4.049, 6.138], [0.659, 3.95, 11.521], [0.94, 9.397, 7.388], [4.732, 4.597, 5.45], [8.635, 9.6, 5.537], [7.614, 8.446, 9.454], [3.58, 9.521, 22.111], [4.005, 6.253, 16.111], [0.334, 2.792, 13.935], [5.243, 1.024, 19.251], [8.956, 0.286, 18.42], [6.349, 0.774, 23.87], [1.051, 9.519, 21.904], [-0.191, 2.521, 23.493], [6.349, 7.777, 23.882], [-0.426, 6.712, 19.697], [6.349, 4.27, 23.876], [3.906, 4.275, 23.919], [3.656, 0.574, 17.863], [3.905, 7.769, 23.922], [3.584, 2.523, 22.106], [4.126, 9.386, 18.99], [3.48, 9.397, 16.543], [5.25, 7.234, 19.329], [2.479, 4.42, 20.352], [2.371, 3.781, 15.16], [5.054, 2.522, 23.499], [8.827, 9.52, 22.113], [5.818, 6.301, 15.307], [5.224, 4.052, 19.241], [6.52, 2.526, 19.699], [3.907, 0.774, 23.922], [6.3, 6.03, 21.921], [5.052, 9.521, 23.502], [7.757, 4.31, 20.286], [2.378, 7.628, 20.368], [3.917, 7.735, 17.63], [-0.196, 6.022, 23.495], [1.455, 2.593, 19.693], [1.472, 9.418, 19.646], [1.879, 0.707, 14.973], [2.466, 7.771, 22.39], [5.048, 6.022, 23.502], [-0.428, 9.629, 19.458], [5.287, 7.399, 13.756], [7.713, 7.773, 22.404], [7.508, 7.936, 20.359], [6.299, 9.523, 21.917], [8.25, 6.227, 19.784], [3.583, 6.023, 22.102], [9.161, 4.275, 23.924], [7.707, 2.512, 18.135], [1.102, 7.775, 23.868], [7.585, 0.675, 20.203], [8.829, 6.025, 22.109], [1.355, 6.076, 19.41], [6.053, 9.54, 19.767], [2.242, 0.759, 20.306], [2.469, 4.273, 22.387], [0.541, 4.291, 18.604], [1.677, 0.018, 17.968], [1.056, 2.524, 21.904], [5.874, 7.79, 16.738], [1.102, 4.268, 23.862], [4.453, 5.64, 20.071], [2.471, 0.772, 22.388], [7.717, 4.274, 22.402], [9.162, 0.773, 23.922], [8.832, 2.525, 22.11], [-0.193, 9.519, 23.494], [9.561, 4.268, 16.002], [7.719, 0.773, 22.399], [1.102, 0.769, 23.858], [-0.322, 1.898, 19.158], [9.512, 3.218, 17.64], [1.053, 6.028, 21.909], [9.16, 7.77, 23.926], [6.304, 2.527, 21.915], [0.505, 4.988, 14.659], [2.192, 2.18, 13.999], [7.835, 8.05, 16.837], [9.123, 1.38, 14.571], [10.012, 9.884, 13.878], [7.783, 7.154, 15.203], [4.248, 2.153, 13.923], [5.746, 2.308, 15.062], [6.992, 0.952, 15.232], [1.189, 9.307, 16.173], [4.697, 1.875, 16.59], [7.41, 2.93, 13.754], [3.778, 4.072, 16.999], [9.656, 1.438, 16.694], [8.849, 8.165, 11.887], [9.355, 9.242, 16.843], [7.211, 9.574, 18.14], [3.27, 5.81, 18.464], [-0.042, 8.265, 13.073], [8.096, 6.505, 17.843], [1.704, 7.791, 17.981], [5.746, 4.196, 15.707], [0.533, 7.513, 14.712], [2.748, 2.45, 18.209]]}, "run_times": ["melt and quench of 2 cells with the learned potential PET-MAD, 64 runs (168 atoms): 2,312 to 5,656 s each on 4 vCPUs (AMD EPYC, Intel Xeon).", "r²SCAN relaxation in VASP, 128 runs (168 atoms): 1,260 to 5,704 s each on 16 vCPUs (AMD EPYC, Intel Xeon).", "HSE06 single point in VASP, 4 runs (168 atoms): 2,047 to 4,325 s each on 16 vCPUs (AMD EPYC)."]}